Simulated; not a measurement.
{"formula": "Cu3SbSe3", "space_group": "Pnma", "property": "relaxed structure and ground state", "method": {"name": "optB88-vdW", "program": "VASP 6.6.1", "in_general": "The crystal is relaxed with density functional theory in VASP, a plane-wave PAW code, using optB88-vdW, a nonlocal van der Waals functional, with spin. DFT starts from a learned potential's guess (PET-MAD or PET-OMat) where that lies near the starting structure, and from the starting structure too where the guess goes far. A few collinear magnetic orders are tried wherever a moment survives, and the relaxation keeps the starting symmetry unless such an order lowers it. All this is at 0 K, for perfectly ordered crystals, without zero-point energy, spin–orbit coupling or a Hubbard U. VASP gives the energies, forces and stresses, and our own optimiser moves the atoms and the cell, with the stress corrected for the finite cutoff."}, "values": {"volume_Å3_per_atom": 21.24, "density_g_per_cm3": 6.13, "formation_energy_eV_per_atom": -0.134, "band_gap_eV": 0.55, "least_direct_gap_eV": 0.67, "magnetic_order": "none"}, "structure": {"cell": {"a": 7.974, "b": 10.521, "c": 7.09}, "sites": [["Cu", "4c", 0.1618, 0.25, 0.0724], ["Cu", "8d", 0.0974, 0.0451, 0.2759], ["Sb", "4c", 0.2405, 0.25, 0.5927], ["Se", "4c", -0.0187, 0.25, 0.3619], ["Se", "8d", 0.152, 0.0686, 0.8414]], "relaxed_in": "optB88-vdW", "starting_structure": "a measured one from the Crystallography Open Database", "before_relaxation": {"space_group": "Pnma", "cell": {"a": 7.986, "b": 10.614, "c": 6.837}, "sites": [["Cu", "4c", 0.1912, 0.25, 0.0691], ["Cu", "8d", 0.0913, 0.0427, 0.2554], ["Sb", "4c", 0.2511, 0.25, 0.6115], ["Se", "4c", 0.006, 0.25, 0.3643], ["Se", "8d", 0.1611, 0.0658, 0.8447]]}}, "measured": ["Measured at an unlisted temperature: a = 7.986 Å, b = 10.614 Å and c = 6.837 Å (Pfitzner, Zeitschrift für anorganische und allgemeine Chemie 621, 685, 1995; COD 1536567). The relaxed volume is 2.6% larger. In the measured cell, the relaxed fractional coordinates put every atom within 0.24 Å of its measured place. One Sb atom's nearest Cu in the measured crystal lies at 3.16 Å, and in the relaxed one those two lie 3.46 Å apart. Either the calculation or the measurement may be at fault, since published coordinates are often much less sure than the cell."], "notes_on_the_results": {"notes": ["Relaxed Cu₃SbSe₃: space group Pnma, 28 atoms in the primitive cell, 21.24 Å³ per atom, 6.13 g/cm³", "Neighbours: Cu1 has 4 Se (1 at 2.51, 2 at 2.52 and 1 at 2.59 Å) and 2 Cu at 2.64 Å [CuSe₄ tetrahedron, angles 98 to 121°]. Cu2 has 4 Se (3 at 2.37 to 2.47 and 1 at 3.12 Å), 1 Cu at 2.64 Å and 1 Sb at 3.32 Å [CuSe₄, with angles of 79 to 136°]. Sb has 3 Se (1 at 2.64 and 2 at 2.69 Å) and 2 Cu at 3.32 Å [SbSe₃, with angles of 90 and 102°]. Se1 has 4 Cu (2 at 2.42, 1 at 2.51 and 1 at 2.59 Å) and 1 Sb at 2.64 Å. Se2 has 4 Cu (3 at 2.37 to 2.52 and 1 at 3.12 Å) and 1 Sb at 2.69 Å.", "DFT ends in this structure both from the starting structure and from a learned potential's guess.", "Formation energy: −0.134 eV per atom, from fcc Cu (space group Fm-3m), rhombohedral Sb (space group R-3m) and trigonal Se (space group P3_121).", "Magnetism: no moments survive from a start with parallel spins.", "Band gap (optB88-vdW): 0.55 eV, indirect, from Γ to a point near k = (0, 0.25, 0.27). At their nearest, the two edges' k-points lie 0.28 Å⁻¹ apart. The least direct gap is 0.67 eV, at a point near k = (0.07, 0, 0). Here k is in the reciprocal axes of the conventional cell."]}, "run_times": {"this_calculation": ["The learned potential PET-MAD, first guess at the structure, which DFT may not use (28 atoms): 16 s on 4 vCPUs (AMD EPYC).", "VASP, optB88-vdW single point, 5 runs (28 atoms): from 2.7 min (12 k-points, spin-polarised, light settings) to 7.6 min (64 k-points) on 32 vCPUs, summing to 22 min.", "The learned potential PET-OMat, finite-difference Hessian to precondition DFT's relaxation, 2 runs (28 atoms): 12 s each on 4 vCPUs (Intel Xeon).", "VASP, optB88-vdW relaxation, 2 runs (28 atoms): 9.6 min (12 k-points, 6 steps) and 33 min (24 k-points, 9 steps) on 32 vCPUs (AMD EPYC).", "VASP, optB88-vdW single point with band energies (28 atoms, 36 k-points, bands at 99 k-points): 20 min on 32 vCPUs (Intel Xeon).", "Together these used 45 vCPU-hours."]}}